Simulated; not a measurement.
{"formula": "Ba2La4Bi3N2", "space_group": "I4/mmm", "property": "relaxed structure and formation energy", "method": {"name": "r²SCAN+rVV10", "program": "our DFT code"}, "notes": ["A learned potential took the relaxation's first steps, and DFT finished it. No distortion of lower symmetry was looked for, except any that an order of spins or orbitals brings, so the crystal may be unstable against one.", "The values with spin–orbit coupling rest on a further run, with no atom moved. All the others leave it out. In our tests on six compounds, our DFT code and VASP differed by 0.01 eV per atom on average in the coupling's effect on the formation energy.", "The hull is built from a list of measured and predicted phases of these elements, in the same method. Most of those were relaxed by a learned potential and then loosely by DFT, which in a few left the potential's cell as it was.", "Without spin–orbit coupling, which lowers free atoms of Tl, Pb, Bi and Po, the cohesive energy is too high.", "The states at the Fermi level are averaged over about 0.1 eV.", "A label such as Bi1 counts that element's sites, in the structure's order.", "The formation energy is relative to bcc Ba, double hcp La, rhombohedral Bi and N₂ molecules.", "Our list of phases has no other structure of this formula, so none was compared."], "structure": {"cell": {"a": 5.031, "c": 27.68}, "sites": [["Ba", "4e", 0, 0, 0.3052], ["La", "8g", 0, 0.5, 0.0825], ["Bi", "2a", 0, 0, 0], ["Bi", "4e", 0, 0, 0.1703], ["N", "4e", 0, 0, 0.4046]], "relaxed_in": "r²SCAN+rVV10", "before_relaxation": {"source": "a calculated one from the Alexandria database", "space_group": "I4/mmm", "cell": {"a": 5.06, "c": 28.074}, "sites": [["Ba", "4e", 0, 0, 0.3058], ["La", "8g", 0, 0.5, 0.0823], ["Bi", "2a", 0, 0, 0], ["Bi", "4e", 0, 0, 0.1697], ["N", "4e", 0, 0, 0.4055]]}}, "values": {"formation_energy_eV_per_atom": -1.309, "energy_above_hull_meV_per_atom": 81, "cohesive_energy_eV_per_atom": 4.82, "band_gap_eV": 0.0, "states_at_fermi_level_per_eV_per_atom": 0.29, "unenhanced_sommerfeld_coefficient_mJ_per_K2_per_mol_of_atoms": 0.69, "density_g_per_cm3": 7.04, "volume_Å3_per_atom": 31.84, "magnetic_order": "none", "formation_energy_with_spin_orbit_eV_per_atom": -1.297, "band_gap_with_spin_orbit_eV": 0.0, "states_at_fermi_level_with_spin_orbit_per_eV_per_atom": 0.31, "dimensions_of_bonding": 3, "is_polar": false, "nearest_neighbours_Å": {"La–N": 2.54, "Ba–N": 2.75, "La–Bi": 3.4}, "neighbours": {"Ba": "1 N at 2.75 Å, 5 Bi (4 at 3.62 and 1 at 3.73 Å) and 4 La at 4.00 Å", "La": "2 N at 2.54 Å (164° apart), 4 Bi (2 at 3.40 and 2 at 3.50 Å), 4 La at 3.56 Å and 2 Ba at 4.00 Å", "Bi1": "8 La at 3.40 Å [distorted cube]", "Bi2": "4 La at 3.50 Å and 5 Ba (4 at 3.62 and 1 at 3.73 Å)", "N": "4 La at 2.54 Å and 1 Ba at 2.75 Å [NLa₄Ba square pyramid]"}, "lowest_mixture_of_other_formulas": [{"formula": "La2BiN", "space_group": "P4/nmm", "share_of_atoms": 0.654, "formation_energy_eV_per_atom": -1.521, "structure_is_from": "the Materials Project"}, {"formula": "Ba5Bi3", "space_group": "P6_3/mcm", "share_of_atoms": 0.291, "formation_energy_eV_per_atom": -1.155, "structure_is_from": "the Materials Project"}, {"formula": "La4N3", "space_group": "R-3m", "share_of_atoms": 0.042, "formation_energy_eV_per_atom": -1.388, "structure_is_from": "OQMD"}, {"formula": "La", "share_of_atoms": 0.012}], "energy_above_that_mixture_meV_per_atom": 81}, "notes_on_the_results": {"notes": ["No lower state came from starting with parallel or opposed spins."], "on_the_method": {"known_error": "On compounds with a large volume per atom in our tests, it missed measured formation enthalpies by 0.06 eV per atom and volumes by 1.7% on average. Its competing phases and elements may have used any of our builds. Put on one zero, their energies agreed within 0.13 meV per atom in nine of ten, but about one magnetic run in fifty ended in another state."}}, "run_times": {"relaxation_and_ground_state": ["The learned potential PET-MAD, first guess at the structure, which DFT may not use (11 atoms): 11 s on 4 vCPUs (AMD EPYC).", "Our DFT code, r²SCAN+rVV10 single point, 9 runs (11 atoms): from 7 s (100 k-points, light settings) to 54 s (100 k-points, spin-polarised, light settings) on 4 vCPUs, summing to 4.0 min.", "Our DFT code, r²SCAN+rVV10 single point, 3 runs (spin-polarised, light settings): from 7 s (11 atoms, 100 k-points) to 10 s (22 atoms, 64 k-points) on 16 vCPUs (AMD EPYC), summing to 26 s.", "Our DFT code, r²SCAN+rVV10 relaxation (11 atoms, 128 k-points, 6 steps): 13 s on 16 vCPUs (AMD EPYC).", "Our DFT code, r²SCAN+rVV10 single point with band energies (11 atoms, 128 k-points, bands at 91 k-points): 21 s on 16 vCPUs (Intel Xeon).", "Our DFT code, r²SCAN+rVV10 single point with density of states (11 atoms, 64 k-points, 512-point k-mesh for the density of states): 11 s on 16 vCPUs (AMD EPYC).", "Our DFT code, r²SCAN+rVV10+SOC single point with density of states (11 atoms, 64 k-points, 512-point k-mesh for the density of states): 31 s on 16 vCPUs (AMD EPYC).", "Together these used 44 vCPU-minutes."]}}